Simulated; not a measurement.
{"series": "on hydroxylated monoclinic HfO₂(-111), with 2.3 terminal OH and 2.3 bridging OH per nm²: HfCl₄ loses one Cl after another, the first as it arrives from the gas", "what_changes": "the number of ligands already lost", "about": "These values are gathered from the members' own records, and the series may have further members that aren't given here. A pair of members is compared in the methods that have both. The methods disagree on it if two put it in opposite orders, each by more than any stated margin, and it's otherwise too close to tell if one is within that margin. Signs are counted likewise. A percentage is null where the mean size is within the margin. Agreement between methods doesn't show that they're right.", "quantities": [{"quantity": "the largest rise on the whole way from the reactants to the products, any desorption included, in eV", "methods_and_checks": ["Plane-wave PAW DFT on slabs in the DFT code, with no zero-point terms. A learned potential proposed the structures, r²SCAN+rVV10 converged them, and any other method is a single point on those. This sort of step missed our check against measurements. Against 4 measured apparent activation energies, of silanes with silica's OH and of water with Al–CH₃, with zero-point terms added, r²SCAN+rVV10 was off by 0.27 eV on average (31% of their mean size), and too low in 2. On the same structures the error was 0.26 eV (30%) in HSE06-D3(BJ), 0.28 eV (33%) in rev-vdW-DF2, 0.48 eV (56%) in RPBE. Of 5 differences over 0.3 eV between those cases, r²SCAN+rVV10 had the right sign in 3, and was off by 0.45 eV (55%) on average. One reference was measured in supercritical CO₂, and one is our slope through two measured rates. No barrier of a metal precursor, or on a nitride, was checked. As a rough test of energies, one molecule's ligand exchanges in r²SCAN+rVV10 released this share of a whole cycle's measured heat, which includes the film's condensation: 72% for Al₂O₃. RPBE has no dispersion term, so can put a state that dispersion binds, as it does a large adsorbed molecule, far too high. The methods' agreement is therefore also counted without it."], "members": [{"member": "0", "note": "Its own record lists a doubt.", "r²SCAN+rVV10": 1.27, "HSE06-D3(BJ)": 1.27, "rev-vdW-DF2": 1.06, "ωB97M-V": 1.23}, {"member": "1", "r²SCAN+rVV10": 2.13, "HSE06-D3(BJ)": 2.14, "rev-vdW-DF2": 1.78, "RPBE": 1.27, "ωB97M-V": 2.19}], "agreement": {"margin": 0.03, "all methods but RPBE": {"on_each_member's_sign": {"agree": 2, "disagree": 0}, "on_each_pair's_order": {"agree": 1, "disagree": 0}}, "all methods": {"on_each_member's_sign": {"agree": 2, "disagree": 0}, "on_each_pair's_order": {"agree": 1, "disagree": 0}}, "HSE06-D3(BJ) against r²SCAN+rVV10": {"on_each_member's_sign": {"agree": 2, "disagree": 0}, "on_each_pair's_order": {"agree": 1, "disagree": 0}, "mean_difference": 0.005, "mean_absolute_difference_as_percent_of_the_mean_size": 0.3, "mean_absolute_difference_in_changes_between_members_as_percent_of_their_mean_size": 1.2}, "rev-vdW-DF2 against r²SCAN+rVV10": {"on_each_member's_sign": {"agree": 2, "disagree": 0}, "on_each_pair's_order": {"agree": 1, "disagree": 0}, "mean_difference": -0.28, "mean_absolute_difference_as_percent_of_the_mean_size": 16.5, "mean_absolute_difference_in_changes_between_members_as_percent_of_their_mean_size": 16.3}, "ωB97M-V against r²SCAN+rVV10": {"on_each_member's_sign": {"agree": 2, "disagree": 0}, "on_each_pair's_order": {"agree": 1, "disagree": 0}, "mean_difference": 0.01, "mean_absolute_difference_as_percent_of_the_mean_size": 2.9, "mean_absolute_difference_in_changes_between_members_as_percent_of_their_mean_size": 11.6}}}, {"quantity": "the reaction energy, in eV", "methods_and_checks": ["Plane-wave PAW DFT on slabs in the DFT code, with no zero-point terms. A learned potential proposed the structures, r²SCAN+rVV10 converged them, and any other method is a single point on those. This sort of step missed our check against measurements. Against 4 measured apparent activation energies, of silanes with silica's OH and of water with Al–CH₃, with zero-point terms added, r²SCAN+rVV10 was off by 0.27 eV on average (31% of their mean size), and too low in 2. On the same structures the error was 0.26 eV (30%) in HSE06-D3(BJ), 0.28 eV (33%) in rev-vdW-DF2, 0.48 eV (56%) in RPBE. Of 5 differences over 0.3 eV between those cases, r²SCAN+rVV10 had the right sign in 3, and was off by 0.45 eV (55%) on average. One reference was measured in supercritical CO₂, and one is our slope through two measured rates. No barrier of a metal precursor, or on a nitride, was checked. As a rough test of energies, one molecule's ligand exchanges in r²SCAN+rVV10 released this share of a whole cycle's measured heat, which includes the film's condensation: 72% for Al₂O₃. RPBE has no dispersion term, so can put a state that dispersion binds, as it does a large adsorbed molecule, far too high. The methods' agreement is therefore also counted without it."], "members": [{"member": "0", "note": "Its own record lists a doubt.", "r²SCAN+rVV10": -1.85, "HSE06-D3(BJ)": -2.05, "rev-vdW-DF2": -1.46, "RPBE": -0.15, "ωB97M-V": -2.02}, {"member": "1", "note": "In RPBE another of its products lies lower.", "r²SCAN+rVV10": 1.91, "HSE06-D3(BJ)": 1.95, "rev-vdW-DF2": 1.64, "RPBE": 0.96, "ωB97M-V": 1.95}], "agreement": {"margin": 0.03, "all methods but RPBE": {"on_each_member's_sign": {"agree": 2, "disagree": 0}, "on_each_pair's_order": {"agree": 1, "disagree": 0}}, "all methods": {"on_each_member's_sign": {"agree": 2, "disagree": 0}, "on_each_pair's_order": {"agree": 1, "disagree": 0}}, "HSE06-D3(BJ) against r²SCAN+rVV10": {"on_each_member's_sign": {"agree": 2, "disagree": 0}, "on_each_pair's_order": {"agree": 1, "disagree": 0}, "mean_difference": -0.08, "mean_absolute_difference_as_percent_of_the_mean_size": 6.4, "mean_absolute_difference_in_changes_between_members_as_percent_of_their_mean_size": 6.4}, "rev-vdW-DF2 against r²SCAN+rVV10": {"on_each_member's_sign": {"agree": 2, "disagree": 0}, "on_each_pair's_order": {"agree": 1, "disagree": 0}, "mean_difference": 0.06, "mean_absolute_difference_as_percent_of_the_mean_size": 17.6, "mean_absolute_difference_in_changes_between_members_as_percent_of_their_mean_size": 17.6}, "ωB97M-V against r²SCAN+rVV10": {"on_each_member's_sign": {"agree": 2, "disagree": 0}, "on_each_pair's_order": {"agree": 1, "disagree": 0}, "mean_difference": -0.065, "mean_absolute_difference_as_percent_of_the_mean_size": 5.6, "mean_absolute_difference_in_changes_between_members_as_percent_of_their_mean_size": 5.6}, "RPBE against r²SCAN+rVV10": {"on_each_member's_sign": {"agree": 2, "disagree": 0}, "on_each_pair's_order": {"agree": 1, "disagree": 0}, "mean_difference": 0.375, "mean_absolute_difference_as_percent_of_the_mean_size": 70.5, "mean_absolute_difference_in_changes_between_members_as_percent_of_their_mean_size": 70.5}}}]}